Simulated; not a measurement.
{"formula": "BaRh2SnGe", "space_group": "I4mm", "property": "orbital make-up of the electronic states", "method": {"name": "r²SCAN, with Löwdin's projections of the states", "program": "our DFT code", "known_error": "In our tests on 61 crystals, our DFT code and VASP agreed within 0.05 eV on a centre and 1 point on a share nine times in ten, but another choice of orbitals often changes a share by 10 to 60% of itself, and typically moves a centre by 0.1 eV, or by 0.3 for an early metal's d and 0.7 for a metal's p."}, "notes": ["Our DFT code projects the states on free atoms' orbitals, made orthogonal by Löwdin's method, and our own script averages over energy, so counts and shares are approximate.", "A shell's centre is the mean energy of the middle 80% of its filled states, over all its element's atoms, and its marks are the means around their 10% and 90% points. Its count includes its share of the bonds, so a formally empty shell has one too.", "Energies are from the Fermi level, and states are counted down to −12 eV, or −17 for Ba 5p, Sn 5s, Sn 5p, Ge 4s and Ge 4p. A shell may have gaps between its marks, so its centre is a mean and needn't be a level. Weight in a distant band can pull a mark far out, and the centre too.", "Densities of states are of both spins, and are converged to about 5%, except beside narrow peaks and in dips. Those at the Fermi level are averaged over about 0.1 eV, so beside a steep edge they take in its tail.", "The rest of the states lies in shells that aren't named, such as most elements' outer s, or in no orbital, as between the atoms. Most metals' empty p shells aren't projected on, so their neighbours' counts and shares take in part of that weight.", "The empty d shell of Ba is projected on for the shares, and not for the counts.", "The d shell of Ba is wide enough to take in part of the neighbours' states, so its weight at the Fermi level can be too high.", "These states are calculated without spin–orbit coupling, which would split Ba 5p and Sn 5p."], "values": {"filled_shells": {"Ba 5p": {"electrons_per_atom": 6.0, "centre_eV": -13.86, "lower_mark_eV": -14.1, "upper_mark_eV": -13.3}, "Rh 4d": {"electrons_per_atom": 8.5, "centre_eV": -2.71, "lower_mark_eV": -4.5, "upper_mark_eV": -1.4}, "Sn 5s": {"electrons_per_atom": 1.5, "centre_eV": -7.68, "lower_mark_eV": -8.5, "upper_mark_eV": -3.2}, "Sn 5p": {"electrons_per_atom": 2.9, "centre_eV": -2.83, "lower_mark_eV": -5.2, "upper_mark_eV": -0.7}, "Ge 4s": {"electrons_per_atom": 1.5, "centre_eV": -8.98, "lower_mark_eV": -9.8, "upper_mark_eV": -4.1}, "Ge 4p": {"electrons_per_atom": 2.9, "centre_eV": -3.27, "lower_mark_eV": -5.1, "upper_mark_eV": -1.0}}, "states_at_the_fermi_level_per_eV_per_atom": 0.25, "mean_states_per_eV_per_atom_in_ranges_from_the_fermi_level": {"−1.5 to 0 eV": 0.45, "−0.3 to 0 eV": 0.26, "0 to 0.3 eV": 0.3, "0 to 1.5 eV": 0.64}, "shares_at_the_fermi_level_percent": {"Rh 4d": 36, "Sn 5p": 23, "Ba 5d": 16, "Ge 4p": 12, "Ge 4s": 3, "Sn 5s": 2, "the rest": 8}, "states_at_the_fermi_level_per_eV_per_atom_of_its_element": {"Ba 5d": 0.2, "Rh 4d": 0.23, "Sn 5s": 0.021, "Sn 5p": 0.29, "Ge 4s": 0.042, "Ge 4p": 0.15}}, "structure": {"cell": {"a": 4.306, "c": 12.368}, "sites": [["Ba", "2a", 0, 0, 0], ["Rh", "4b", 0, 0.5, 0.2309], ["Sn", "2a", 0, 0, 0.3499], ["Ge", "2a", 0, 0, 0.6402]], "relaxed_in": "r²SCAN", "starting_structure": "a calculated one from the Open Quantum Materials Database"}, "ground_state": {"method": "r²SCAN", "program": "our DFT code", "energy_above_hull_meV_per_atom": 6, "magnetic_order": "none"}, "notes_on_the_results": {"notes": ["Within 1.5 eV of the Fermi level the density of states, per eV and atom and averaged over about 0.1 eV, is highest (1.06) at the lower end of that range. Within 1.5 eV of the Fermi level it is lowest (0.25) at −0.05 eV."]}, "run_times": {"this_property": ["Our DFT code, r²SCAN single point with density of states, 2 runs (5 atoms, 9×9×9 k-mesh, 16×16×16 k-mesh for the density of states): 62 to 75 s each on 4 vCPUs (AMD EPYC).", "Of these, the runs added for the analysis of the shells (methods run: r²SCAN) used 4.1 vCPU-minutes.", "Of these, the runs added for the analysis of the Fermi level (methods run: r²SCAN) used 5.0 vCPU-minutes.", "A calculation may also rest on runs that weren't added for it."]}}